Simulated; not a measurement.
{"formula": "EuBi2", "space_group": "I4_1/amd", "property": "magnetic ground state among collinear orders", "method": {"name": "r²SCAN+rVV10", "program": "dft", "known_error": "On compounds whose moments are Eu's in our tests, it told rightly whether a magnet has a net moment or is an antiferromagnet in 40 of 65, gave a net moment to 25 of the 51 antiferromagnets, and gave moments to all 6 that have no magnetic order. Its competing phases and elements may have used any of our builds. Put on one zero, their energies agreed within 0.13 meV per atom in nine of ten, but about one magnetic run in fifty ended in another state."}, "notes": ["The moments are spins alone, and a site's is that within a sphere whose radius is about 0.4 of its atom's shortest bond.", "A label such as Bi2 counts that element's sites, in the structure's order.", "The values with spin–orbit coupling rest on a further run, with no atom moved and the spins started along c. All the others leave it out.", "A real form can lie above another if it is made at high pressure or temperature. DFT can also misrank two forms, as r²SCAN puts rutile above anatase, and hcp Co above bcc.", "r²SCAN puts Eu's filled 4f levels too high, which narrows the gap of a compound of divalent Eu or closes it, and its volume can be 5% too small."], "caution": "Some of these results are doubtful; see the notes after them.", "structure": {"origin_choice": 2, "cell": {"a": 4.675, "c": 34.303}, "sites": [["Eu", "8e", 0, 0.25, 0.3016], ["Bi", "8e", 0, 0.25, 0.1229], ["Bi", "8e", 0, 0.25, 0.7817]], "relaxed_in": "r²SCAN+rVV10", "starting_structure": "a calculated one from the Materials Project"}, "values": {"magnetic_order": "antiferromagnetic", "kind_of_order_is_decided_in_this_method": true, "net_moment_μB_per_formula_unit": 0.0, "site_moments_μB": {"Eu": [6.86, -6.86], "Bi2": [0.04, -0.04]}, "with_spin_orbit": {"sizes_of_spin_moments_μB": {"Eu": 6.84}}, "without_it_on_the_same_k_points": {"sizes_of_spin_moments_μB": {"Eu": 6.86}}, "list_of_orders": [{"order": "the ground state's order (spins opposed in all of the Eu–Eu pairs at 4.24 Å and all at 5.04 Å)", "energy_meV_per_magnetic_atom": -16.3}, {"order": "spins opposed in none of the Eu–Eu pairs at 4.24 Å and all at 5.04 Å", "energy_meV_per_magnetic_atom": -13.7}, {"order": "spins opposed in 1/4 of the Eu–Eu pairs at 4.24 Å and none at 5.04 Å", "energy_meV_per_magnetic_atom": -13.0}, {"order": "spins opposed in 1/4 of the Eu–Eu pairs at 4.24 Å and all at 5.04 Å", "energy_meV_per_magnetic_atom": -10.6}, {"order": "parallel spins", "energy_meV_per_magnetic_atom": 0}]}, "ground_state": {"method": "r²SCAN+rVV10", "program": "dft", "energy_above_hull_meV_per_atom": 9}, "notes_on_the_results": {"notes": ["By their coarse meshes of k-points, the list's energies can be several meV off.", "The crystal lies 9 meV per atom above another structure of this formula, one from the Materials Project in space group Cmcm.", "Spins are opposed in all of the Eu–Eu pairs at 4.24 Å and in none at 4.67 Å. The spins form alternating (001) layers, 3.5 to 5.0 Å apart.", "This is the lowest state found from ten collinear starts. The list's distances and energies, per Eu, are from rougher runs with fewer k-points, on the structure relaxed from parallel spins. With the full k-points, and relaxed only where that promised a gain, this state lies 14.7 meV per Eu below parallel spins. Relaxing this order promised next to no gain, so its structure is the one to which the parallel start relaxed. The list leaves out further states, from −7.5 up.", "r²SCAN+rVV10 can choose the wrong magnetic order in a metal."]}}